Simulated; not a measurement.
{"material": "Sc₃Si₅ on GaP(110)", "family": "semiconductors under one contact", "design": {"semiconductor": "GaP", "face": "(110)", "contact": "Sc3Si5"}, "name": "Sc₃Si₅ on GaP(110)", "semiconductor": "GaP", "semiconductor_face": "(110)", "contact": "Sc3Si5", "contact_structure": "AlB₂ type with ordered vacancies", "contact_space_group": "P-62m", "spin": "none, so any magnetic order is left out", "terminating_element": null, "segregated_element": null, "method": "Periodic cells of alternating semiconductor and contact, each with two interfaces and its own orientation of the contact, which takes the strain. The learned potential PET-MAD chose each cell's endings and arrangement. Our DFT code then relaxed all but the semiconductor's middle in r²SCAN (PAW, 480 eV). A barrier joins r²SCAN's Fermi level to the bulk's HSE06 band edges through the electrostatic potential in that middle, with spin–orbit coupling in the valence edge. It and the interface energy are means of the cell's two interfaces. The interface energy is against the bulk semiconductor and the strained contact, whose strain energy is the learned potential's, at the chemical potentials given, which are in the middle of any range that is left free, and against the pure element for any added atoms. That with no reservoir has each cell at the potentials that favour it least, of those that the two crystals allow. A relaxation has settled once its forces are under 0.12 eV/Å and the next step promises under 0.03 eV, or once they are under 0.35 eV/Å and two steps have gained under 0.03 eV.", "check_against_measurements": {"summary": "The calculated electron barriers were compared with 84 published values, for cleanly laid metals and a few silicides on 16 semiconductors, and their difference between two semiconductors under one contact was 0.42 eV off (root mean square), or 0.38 eV without two partly finished cases. Diamond, SiC, GaN and ZnO were then set aside, as their barriers had been 0.6 to 1.2 eV off in separate checks of changing the contact, and on the other eleven it was 0.30 eV off, against 0.58 eV for predicting none, with barriers that were 0.16 eV too low on average, and nearly 0.4 eV on ZnS, ZnTe and CdTe. The difference between two contacts on one III–V crystal was worse than predicting none, and so was that between two nitrides or other such compounds on Si or Ge. On Ge, counting a later comparison, six of the seven contacts that were calculated under 0.35 eV measure 0.49 to 0.60. The ordered alloys, InAs, GaSb, AlSb, AlP, BP, BAs, BeTe, CdSe, the polar faces of CdS, compound contacts on any of these but Si and Ge, hole barriers, interface energies and the effect of changing the face are unchecked.", "properties": {"electron barrier": {"bar": "missed, with an error in a change of 0.42 eV, against a bar of 0.40 and 1.50 for predicting no change, once two partly finished cases are counted", "least_change_taken_as_resolved": "0.45 eV"}}, "failed": {"a barrier's change between two contacts on one III–V crystal": "an error in a change of 0.22 eV, against a bar of 0.40 and 0.17 for predicting no change", "a barrier's change between two nitrides or other such compounds on Si or Ge": "an error in a change of 0.36 eV, against a bar of 0.40 and 0.26 for predicting no change"}}, "notes": ["with one cell, the barrier is that of the arrangement found, and another search could give a different one", "every interface is clean and at 0 K; the search lets the outer 3 to 4 Å of each crystal mix, which for a reactive metal can take up most or all of the contact, as that may be only 11 Å thick", "the search is short and can miss the lowest arrangement, and the barriers have no image lowering or band bending", "the k-mesh is shifted to leave out the zone's centre, so states at a band's very edge aren't sampled; a negative barrier means that the Fermi level lies in the band, and its size is rough", "VASP supplied the band edges' small steps from the k-mesh to the true extrema, and the spin–orbit shift"], "electron_barrier_eV": 0.98, "hole_barrier_eV": 1.25, "hse06_band_gap_eV": 2.23, "interface_energy_J_per_m2": 0.23, "interface_energy_with_no_reservoir_J_per_m2": 0.93, "values_are": "means over the cells", "cells_without_a_result": 0, "barrier_standard_error_eV": 0.14, "barrier_standard_error_is": "from the 0.14 eV by which such a contact's cells usually scatter", "chemical_potentials_against_the_elements_eV": {"Ga": -0.53, "P": -0.53, "Sc": -0.86, "Si": -0.51}, "cells": [{"contact_face": "(11-20)", "contact_strains_percent": [-0.1, -0.8], "area_angstrom2": 84.0, "formula": "Ga56P57Sc32Si40", "electron_barrier_eV": 0.98, "hole_barrier_eV": 1.25, "interface_energy_J_per_m2": 0.23, "k_mesh": [4, 4, 1], "largest_force_eV_per_angstrom": 0.06, "relaxation_settled": true, "thickest_mixed_layer_angstrom": 1.0, "contact_atoms": 72, "contact_atoms_over_3.6_angstrom_from_the_semiconductors": 50, "structure_from_the_learned_potential": {"lattice_angstrom": [[7.707, 0.0, 0.0], [0.0, 10.9, 0.0], [1.885, 3.938, 42.149]], "species": ["Sc", "Sc", "Sc", "Sc", "Si", "Si", "Si", "Si", "Si", "Si", "Si", "Si", "Si", "Si", "Sc", "Sc", "Sc", "Sc", "Sc", "Sc", "P", "Sc", "P", "P", "Ga", "Ga", "P", "P", "Ga", "Ga", "Ga", "Ga", "P", "P", "Ga", "Ga", "P", "P", "P", "P", "P", "P", "Ga", "Ga", "Ga", "Ga", "Ga", "Ga", "Ga", "Ga", "P", "P", "P", "P", "Ga", "P", "Ga", "P", "Ga", "P", "Ga", "P", "Ga", "P", "Ga", "P", "Ga", "P", "Ga", "P", "Ga", "P", "Ga", "P", "Ga", "P", "Ga", "P", "Ga", "P", "Ga", "P", "Ga", "P", "Ga", "P", "Ga", "P", "Ga", "P", "Ga", "P", "Ga", "P", "Ga", "P", "Ga", "P", "Ga", "P", "Ga", "P", "Ga", "P", "Ga", "P", "Ga", "P", "Ga", "P", "P", "P", "P", "P", "Ga", "Ga", "Ga", "Ga", "Ga", "Ga", "Ga", "Ga", "P", "P", "P", "P", "P", "P", "P", "P", "Ga", "Ga", "Ga", "Ga", "Sc", "Sc", "Sc", "Sc", "Sc", "Sc", "Sc", "Si", "Si", "Si", "Si", "Si", "Si", "Si", "Si", "Si", "Si", "Sc", "Sc", "Sc", "Sc", "Sc", "Sc", "Si", "Si", "Si", "Si", "Si", "Si", "Si", "Si", "Si", "Si", "Sc", "Sc", "Sc", "Sc", "Sc", "Sc", "Si", "Si", "Si", "Si", "Si", "Si", "Si", "Si", "Si", "Si", "Sc", "Sc"], "cartesian_positions_angstrom": [[2.0, 3.903, -18.878], [5.744, 3.904, -18.876], [1.964, 10.946, -18.787], [5.781, 10.946, -18.786], [7.726, 1.965, -18.426], [3.873, 1.977, -18.291], [3.872, 5.936, -17.592], [7.724, 6.344, -17.476], [7.727, 8.905, -17.544], [3.873, 8.919, -17.521], [7.726, 3.973, -17.069], [7.726, 11.089, -16.694], [3.873, 0.237, -16.588], [3.872, 3.705, -16.582], [1.795, 2.068, -16.112], [5.949, 2.066, -16.108], [1.93, 5.473, -15.761], [5.814, 5.474, -15.762], [1.946, 9.36, -15.596], [5.799, 9.36, -15.594], [7.726, 3.756, -14.86], [3.867, 2.97, -13.926], [1.927, 7.175, -13.687], [5.815, 7.173, -13.685], [7.725, 10.656, -13.711], [3.87, 10.543, -13.613], [1.995, 1.206, -13.562], [5.742, 1.206, -13.56], [3.872, 5.762, -13.598], [7.726, 5.731, -13.359], [1.896, 2.676, -11.602], [5.84, 2.68, -11.601], [3.867, 4.173, -11.63], [7.722, 4.137, -11.586], [1.921, 8.223, -11.512], [5.813, 8.224, -11.512], [7.722, 9.588, -11.53], [3.867, 9.509, -11.478], [1.919, 6.782, -9.653], [5.808, 6.782, -9.653], [1.941, 1.389, -9.639], [5.788, 1.39, -9.639], [3.865, 10.914, -9.613], [7.718, 10.92, -9.616], [3.864, 5.469, -9.591], [7.717, 5.409, -9.588], [1.934, 8.176, -7.717], [5.788, 8.176, -7.716], [1.933, 2.727, -7.696], [5.788, 2.727, -7.695], [3.86, 4.08, -7.703], [0.007, 9.54, -7.71], [3.861, 9.54, -7.704], [0.006, 4.074, -7.674], [0.004, -0.004, -5.774], [5.784, 6.816, -5.789], [0.004, 5.46, -5.763], [5.783, 1.356, -5.782], [3.858, -0.004, -5.771], [1.931, 6.816, -5.789], [3.858, 5.46, -5.771], [1.932, 1.357, -5.783], [1.927, 2.725, -3.854], [0.0, 9.538, -3.854], [1.927, 8.175, -3.854], [0.0, 4.088, -3.854], [5.781, 2.725, -3.854], [3.854, 9.538, -3.854], [5.781, 8.175, -3.854], [3.854, 4.088, -3.854], [3.854, 5.45, -1.927], [1.927, 1.362, -1.927], [3.854, 0.0, -1.927], [1.927, 6.812, -1.927], [0.0, 5.45, -1.927], [5.781, 1.362, -1.927], [0.0, 0.0, -1.927], [5.781, 6.812, -1.927], [5.781, 8.175, 0.0], [3.854, 4.088, 0.0], [5.781, 2.725, 0.0], [3.854, 9.538, 0.0], [1.927, 8.175, 0.0], [0.0, 4.088, 0.0], [1.927, 2.725, 0.0], [0.0, 9.538, 0.0], [0.0, 0.0, 1.927], [5.781, 6.812, 1.927], [0.0, 5.45, 1.927], [5.781, 1.362, 1.927], [3.854, 0.0, 1.927], [1.927, 6.812, 1.927], [3.854, 5.45, 1.927], [1.927, 1.362, 1.927], [1.927, 2.725, 3.854], [0.0, 9.538, 3.854], [1.927, 8.175, 3.854], [0.0, 4.088, 3.854], [5.781, 2.725, 3.854], [3.854, 9.538, 3.854], [5.781, 8.175, 3.854], [3.854, 4.088, 3.854], [3.852, 5.448, 5.779], [1.923, 1.352, 5.779], [3.854, -0.003, 5.761], [1.923, 6.807, 5.792], [-0.005, 5.448, 5.778], [5.777, 1.354, 5.781], [-0.007, -0.004, 5.762], [5.776, 6.808, 5.794], [3.845, 9.519, 7.674], [-0.006, 9.518, 7.674], [7.687, 4.078, 7.715], [3.861, 4.078, 7.716], [1.92, 2.763, 7.654], [5.775, 2.706, 7.707], [5.773, 8.157, 7.735], [1.92, 8.15, 7.737], [3.904, 10.907, 9.541], [7.64, 10.903, 9.542], [3.854, 5.436, 9.639], [7.685, 5.437, 9.638], [1.916, 1.417, 9.632], [1.916, 6.772, 9.662], [5.772, 1.413, 9.688], [5.769, 6.812, 9.683], [3.846, 9.446, 11.429], [-0.006, 9.442, 11.43], [7.646, 4.238, 11.683], [3.877, 4.236, 11.684], [1.907, 2.932, 11.667], [5.763, 2.699, 11.727], [1.923, 7.874, 11.778], [5.771, 7.959, 11.796], [1.919, 11.05, 11.876], [3.827, 5.921, 13.756], [7.684, 5.921, 13.758], [7.692, 2.516, 13.877], [3.824, 2.518, 13.878], [7.671, 9.33, 14.001], [3.845, 9.323, 14.002], [5.76, 0.461, 14.353], [1.909, 0.422, 14.49], [1.904, 4.427, 14.987], [5.757, 4.425, 14.997], [1.904, 7.37, 15.028], [5.758, 7.375, 15.039], [5.757, 2.26, 15.898], [1.904, 2.291, 15.923], [5.758, 9.572, 15.955], [1.903, 9.527, 15.981], [7.682, 0.47, 16.872], [3.836, 0.47, 16.872], [3.837, 7.848, 17.033], [7.676, 7.849, 17.033], [3.833, 3.973, 17.019], [7.682, 3.972, 17.019], [5.757, 5.908, 17.216], [1.903, 5.915, 17.23], [5.759, 9.975, 18.314], [1.906, 9.994, 18.317], [5.76, 1.884, 18.276], [1.906, 1.868, 18.281], [5.758, 7.688, 19.029], [1.905, 7.691, 19.018], [5.758, 4.162, 19.02], [1.904, 4.154, 19.018], [3.824, 5.921, 19.965], [7.694, 5.921, 19.964], [3.83, 2.438, 20.197], [7.684, 2.438, 20.196], [3.821, 9.416, 20.215], [7.696, 9.416, 20.214], [5.759, 0.487, 20.644], [1.905, 0.476, 20.695], [5.759, 4.557, 21.418], [1.905, 4.542, 21.42], [5.76, 7.275, 21.39], [1.906, 7.336, 21.399], [5.757, 2.283, 22.242], [1.903, 2.283, 22.239], [5.757, 9.578, 22.211], [1.903, 9.598, 22.306], [3.856, 0.498, 23.153], [7.658, 0.498, 23.153]]}, "structure_relaxed_in_r2scan": {"lattice_angstrom": [[7.707, 0.0, 0.0], [0.0, 10.9, 0.0], [1.899, 3.924, 42.292]], "species": ["Sc", "Sc", "Sc", "Sc", "Si", "Si", "Si", "Si", "Si", "Si", "Si", "Si", "Si", "Si", "Sc", "Sc", "Sc", "Sc", "Sc", "Sc", "P", "Sc", "P", "P", "Ga", "Ga", "P", "P", "Ga", "Ga", "Ga", "Ga", "P", "P", "Ga", "Ga", "P", "P", "P", "P", "P", "P", "Ga", "Ga", "Ga", "Ga", "Ga", "Ga", "Ga", "Ga", "P", "P", "P", "P", "Ga", "P", "Ga", "P", "Ga", "P", "Ga", "P", "Ga", "P", "Ga", "P", "Ga", "P", "Ga", "P", "Ga", "P", "Ga", "P", "Ga", "P", "Ga", "P", "Ga", "P", "Ga", "P", "Ga", "P", "Ga", "P", "Ga", "P", "Ga", "P", "Ga", "P", "Ga", "P", "Ga", "P", "Ga", "P", "Ga", "P", "Ga", "P", "Ga", "P", "Ga", "P", "Ga", "P", "Ga", "P", "P", "P", "P", "P", "Ga", "Ga", "Ga", "Ga", "Ga", "Ga", "Ga", "Ga", "P", "P", "P", "P", "P", "P", "P", "P", "Ga", "Ga", "Ga", "Ga", "Sc", "Sc", "Sc", "Sc", "Sc", "Sc", "Sc", "Si", "Si", "Si", "Si", "Si", "Si", "Si", "Si", "Si", "Si", "Sc", "Sc", "Sc", "Sc", "Sc", "Sc", "Si", "Si", "Si", "Si", "Si", "Si", "Si", "Si", "Si", "Si", "Sc", "Sc", "Sc", "Sc", "Sc", "Sc", "Si", "Si", "Si", "Si", "Si", "Si", "Si", "Si", "Si", "Si", "Sc", "Sc"], "cartesian_positions_angstrom": [[2.038, 3.91, -18.964], [5.69, 3.911, -18.964], [1.961, 10.941, -18.842], [5.768, 10.941, -18.842], [7.718, 2.037, -18.437], [3.864, 1.964, -18.355], [3.864, 5.901, -17.697], [7.718, 7.143, -16.771], [7.718, 9.153, -17.8], [3.864, 8.997, -17.627], [7.718, 4.245, -17.24], [7.718, 11.17, -16.726], [3.864, 0.266, -16.632], [3.864, 3.711, -16.662], [1.762, 2.131, -16.173], [5.966, 2.131, -16.172], [1.949, 5.528, -15.798], [5.779, 5.528, -15.798], [1.858, 9.252, -15.673], [5.869, 9.252, -15.673], [7.718, 3.785, -14.99], [3.862, 2.976, -13.994], [1.929, 7.14, -13.641], [5.796, 7.139, -13.642], [7.716, 10.594, -13.711], [3.863, 10.516, -13.663], [1.984, 1.195, -13.609], [5.74, 1.196, -13.608], [3.863, 5.741, -13.571], [7.717, 5.675, -13.417], [1.886, 2.631, -11.643], [5.836, 2.631, -11.642], [3.861, 4.096, -11.643], [7.715, 4.102, -11.612], [1.922, 8.217, -11.505], [5.799, 8.216, -11.505], [7.714, 9.573, -11.508], [3.861, 9.519, -11.491], [1.916, 6.767, -9.65], [5.802, 6.767, -9.65], [1.934, 1.374, -9.645], [5.785, 1.374, -9.645], [3.86, 10.904, -9.626], [7.713, 10.908, -9.612], [3.859, 5.444, -9.635], [7.713, 5.387, -9.622], [1.932, 8.162, -7.722], [5.784, 8.162, -7.722], [1.933, 2.72, -7.709], [5.782, 2.72, -7.709], [3.858, 4.079, -7.713], [0.004, 9.528, -7.701], [3.858, 9.531, -7.705], [0.004, 4.067, -7.686], [0.002, -0.007, -5.779], [5.782, 6.811, -5.784], [0.002, 5.452, -5.777], [5.78, 1.355, -5.783], [3.856, -0.01, -5.779], [1.93, 6.812, -5.784], [3.856, 5.451, -5.783], [1.932, 1.355, -5.783], [1.927, 2.725, -3.854], [0.0, 9.538, -3.854], [1.927, 8.175, -3.854], [0.0, 4.088, -3.854], [5.781, 2.725, -3.854], [3.854, 9.538, -3.854], [5.781, 8.175, -3.854], [3.854, 4.088, -3.854], [3.854, 5.45, -1.927], [1.927, 1.362, -1.927], [3.854, 0.0, -1.927], [1.927, 6.812, -1.927], [0.0, 5.45, -1.927], [5.781, 1.362, -1.927], [0.0, 0.0, -1.927], [5.781, 6.812, -1.927], [5.781, 8.175, 0.0], [3.854, 4.088, 0.0], [5.781, 2.725, 0.0], [3.854, 9.538, 0.0], [1.927, 8.175, 0.0], [0.0, 4.088, 0.0], [1.927, 2.725, 0.0], [0.0, 9.538, 0.0], [0.0, 0.0, 1.927], [5.781, 6.812, 1.927], [0.0, 5.45, 1.927], [5.781, 1.362, 1.927], [3.854, 0.0, 1.927], [1.927, 6.812, 1.927], [3.854, 5.45, 1.927], [1.927, 1.362, 1.927], [1.927, 2.725, 3.854], [0.0, 9.538, 3.854], [1.927, 8.175, 3.854], [0.0, 4.088, 3.854], [5.781, 2.725, 3.854], [3.854, 9.538, 3.854], [5.781, 8.175, 3.854], [3.854, 4.088, 3.854], [3.852, 5.455, 5.784], [1.925, 1.359, 5.781], [3.856, 0.003, 5.768], [1.925, 6.819, 5.786], [-0.001, 5.455, 5.784], [5.779, 1.362, 5.778], [-0.005, 0.003, 5.768], [5.779, 6.817, 5.787], [3.849, 9.54, 7.685], [-0.002, 9.54, 7.684], [7.69, 4.086, 7.715], [3.867, 4.086, 7.715], [1.924, 2.77, 7.67], [5.778, 2.709, 7.714], [5.777, 8.172, 7.731], [1.924, 8.166, 7.737], [3.905, 10.924, 9.568], [7.65, 10.924, 9.567], [3.859, 5.444, 9.646], [7.693, 5.444, 9.647], [1.923, 1.444, 9.658], [1.923, 6.78, 9.631], [5.777, 1.439, 9.702], [5.776, 6.819, 9.656], [3.842, 9.447, 11.444], [0.01, 9.444, 11.441], [7.657, 4.296, 11.721], [3.883, 4.296, 11.721], [1.916, 2.986, 11.726], [5.769, 2.767, 11.739], [1.93, 7.864, 11.764], [5.782, 7.942, 11.786], [1.922, 11.06, 11.874], [3.84, 5.936, 13.89], [7.686, 5.936, 13.891], [7.704, 2.486, 13.914], [3.829, 2.486, 13.914], [7.704, 9.363, 14.036], [3.825, 9.361, 14.039], [5.765, 0.456, 14.446], [1.912, 0.432, 14.529], [1.911, 4.334, 14.919], [5.764, 4.289, 14.861], [1.91, 7.448, 15.063], [5.763, 7.558, 14.901], [5.764, 2.246, 15.966], [1.911, 2.279, 15.975], [5.764, 9.593, 16.024], [1.91, 9.55, 16.041], [7.677, 0.46, 16.914], [3.851, 0.46, 16.914], [3.861, 7.883, 17.076], [7.665, 7.883, 17.076], [3.841, 3.957, 17.046], [7.686, 3.957, 17.046], [5.763, 5.903, 16.7], [1.91, 5.931, 17.29], [5.764, 9.891, 18.385], [1.91, 9.984, 18.396], [5.764, 1.969, 18.33], [1.91, 1.899, 18.341], [5.763, 7.565, 19.001], [1.909, 7.674, 19.049], [5.764, 4.289, 18.98], [1.91, 4.176, 19.055], [3.805, 5.93, 20.037], [7.722, 5.93, 20.037], [3.854, 2.48, 20.254], [7.672, 2.48, 20.254], [3.83, 9.345, 20.294], [7.697, 9.345, 20.294], [5.763, 0.48, 20.675], [1.91, 0.416, 20.767], [5.763, 4.521, 21.442], [1.91, 4.572, 21.492], [5.763, 7.328, 21.387], [1.91, 7.348, 21.466], [5.763, 2.266, 22.291], [1.91, 2.308, 22.192], [5.763, 9.598, 22.257], [1.909, 9.554, 22.454], [3.802, 0.479, 23.251], [7.724, 0.479, 23.25]]}}], "notes_on_the_results": {"notes": ["the search could add or remove atoms at the chemical potentials given, as if from a reservoir, and the interface energy includes what that gained; had the two crystals been their only source, with pure elements left over, the same cells would give 0.93 J/m², or less if those elements reacted in turn"]}, "run_times": ["structure search with the learned potential PET-MAD (185 atoms): 890 s on 16 vCPUs (AMD EPYC).", "r²SCAN relaxation in our DFT code (185 atoms): 483 s on 16 vCPUs (Intel Xeon).", "r²SCAN single point in our DFT code (185 atoms): 582 s on 60 vCPUs (Intel Xeon)."]}